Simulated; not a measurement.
{"formula": "Sc3ZnAl3Ge2", "space_group": "P-62m", "property": "surface energy and work function", "of": {"face": "(1 1 -2 0)", "terminations": ["2 Al, with ZnGe2 at 0.83 Å beneath it as cut", "Al, with 2 Sc at 0.30 Å beneath it as cut"]}, "method": {"name": "r²SCAN on a slab", "program": "dft", "known_error": "In our r²SCAN tests, work functions were 0.2 eV too low on average and up to 0.7 (37 faces of 16 crystals), and five elements' mean surface energies within 21% of measurement; compounds' are untested."}, "notes": ["The surface stress is rough: in our test on one face of a metal, it went from 0.8 to 1.9 N/m with the mesh and the thickness.", "The slab's two sides differ, so its energy and stress are their means, and any pair of numbers is in the order of the terminations.", "The slab is bare and stoichiometric. A learned potential (PET-OMat) chose its cut and starting positions, from which r²SCAN relaxed it, with its middle held. A reconstruction may have been missed, and no other thickness was tried."], "values": {"mean_surface_energy_J_per_m2": 1.28, "work_function_eV": [4.23, 3.2], "mean_tensile_surface_stress_averaged_over_directions_N_per_m": 1.1, "outer_atoms_move_out_from_slab_middle_A": [{"Al": -0.18}, {"Al": 0.02}]}, "structure": {"cell": {"a": 6.797, "c": 3.948}, "sites": [["Sc", "3f", 0.4003, 0, 0], ["Zn", "1a", 0, 0, 0], ["Al", "3g", 0.7551, 0, 0.5], ["Ge", "2d", "1/3", "2/3", 0.5]], "relaxed_in": "r²SCAN", "starting_structure": "a calculated one from the Alexandria database", "slab": {"atoms": 36, "thickness_A": 13.6, "surface_cell": {"a": 3.95, "b": 11.77, "gamma": 90.0}}}, "ground_state": {"method": "r²SCAN", "program": "dft", "energy_above_hull_meV_per_atom": 6, "magnetic_order": "none"}, "notes_on_the_results": {"notes": ["The cut breaks 21.5 Sc–Al (3.09 to 3.12 Å), 8.6 Al–Ge (2.62 Å), 8.6 Sc–Ge (2.86 Å), 8.6 Sc–Sc (3.60 Å) and 2.2 Sc–Zn (2.72 Å) bonds per nm², for the two new faces together.", "Another cut of this face gives 1.32 J/m², as the mean of its two sides."]}, "run_times": {"this_property": ["The learned potential PET-OMat, first guess at the structure, which DFT may not use (9 atoms): 8 s on 4 vCPUs (AMD EPYC).", "The learned potential PET-OMat, screening and relaxations of candidate slabs, 4 runs (at most 112 atoms): from 26 s (1 face) to 4.9 min (11 faces) on 16 vCPUs (AMD EPYC), summing to 7.5 min.", "r²SCAN relaxation in a fixed cell, 4 runs (cell with vacuum): from 29 s (27 atoms, 36 k-points, 5 steps) to 2.0 min (72 atoms, 20 k-points, 4 steps) on 16 vCPUs (Intel Xeon), summing to 4.5 min.", "r²SCAN single point, 5 runs: from 15 s (27 atoms, 64 k-points, cell with vacuum) to 1.9 min (72 atoms, 35 k-points, cell with vacuum) on 16 vCPUs (Intel Xeon), summing to 4.3 min.", "r²SCAN single point, 3 runs (9 atoms): from 34 s (1,088 k-points) to 2.0 min (1,344 k-points) on 4 vCPUs (Intel Xeon), summing to 3.8 min.", "Together these used 4.6 vCPU-hours.", "These runs were for 4 cuts of its faces together."]}}